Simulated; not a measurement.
{"formula": "UCuPO", "space_group": "P4/nmm", "property": "relaxed structure and formation energy", "method": {"name": "r²SCAN", "program": "dft", "known_error": "On compounds of Pa to Cm in our tests, with or without rVV10, it missed over 50 measured formation enthalpies by 0.07 to 0.08 eV per atom and 147 volumes by 2.2% on average."}, "notes": ["The values with spin–orbit coupling rest on a further run, with no atom moved and the spins started along c. All the others leave it out. With Pa to Cm we haven't tested the coupling's effect on the formation energy against measurement, and it can differ much between functionals and between programs.", "The hull is built from a list of measured and predicted phases of these elements, in the same method. Most of those were relaxed by a learned potential and then loosely by DFT, which in a few left the potential's cell as it was.", "In our tests the cohesive energies of 22 transition metals missed by 0.4 eV per atom on average, and a compound carries its elements' errors in proportion.", "In our tests the cohesive energies of Th to Cm missed by up to 1 eV per atom.", "Our list of phases has no other structure of this formula, so none was compared.", "A partly filled 5f shell has several states in r²SCAN, and a calculation can end in one that is up to 0.1 eV per atom above the lowest, with another gap and another ranking of the magnetic orders.", "The moments on uranium are the spins alone, without the orbital moment, which opposes the spin and is usually as large or larger. The real moments on uranium, and their order, may be quite different, or they may vanish.", "Uranium has no stable isotope, so this crystal is radioactive.", "With spin–orbit coupling a gap in r²SCAN is usually too narrow, so it needn't be nearer the real one than the gap without.", "r²SCAN can choose the wrong magnetic order, or give one to a crystal that really has none."], "caution": "Some of these results are doubtful; see the notes after them.", "structure": {"origin_choice": 2, "cell": {"a": 3.787, "c": 8.282}, "sites": [["U", "2c", 0.25, 0.25, 0.3355], ["Cu", "2a", 0.75, 0.25, 0], ["P", "2c", 0.25, 0.25, 0.8282], ["O", "2b", 0.75, 0.25, 0.5]], "relaxed_in": "r²SCAN", "before_relaxation": {"source": "a measured one from the Crystallography Open Database", "space_group": "P4/nmm", "origin_choice": 2, "cell": {"a": 3.782, "c": 8.225}, "sites": [["U", "2c", 0.25, 0.25, 0.3348], ["Cu", "2a", 0.75, 0.25, 0], ["P", "2c", 0.25, 0.25, 0.8218], ["O", "2b", 0.75, 0.25, 0.5]]}}, "values": {"formation_energy_eV_per_atom": -1.864, "energy_above_hull_meV_per_atom": 0, "cohesive_energy_eV_per_atom": 5.76, "band_gap_eV": 0.17, "gap_is_direct": true, "least_direct_gap_eV": 0.17, "density_g_per_cm3": 9.75, "volume_Å3_per_atom": 14.84, "magnetic_order": "antiferromagnetic", "kind_of_order_is_decided_in_this_method": true, "net_moment_μB_per_formula_unit": 0.0, "formation_energy_with_spin_orbit_eV_per_atom": -1.869, "band_gap_with_spin_orbit_eV": 0.0, "dimensions_of_bonding": 3, "is_polar": false, "nearest_neighbours_Å": {"U–O": 2.33, "Cu–P": 2.37}, "neighbours": {"U": "4 O at 2.33 Å, 4 P at 3.00 Å and 4 Cu at 3.36 Å", "Cu": "4 P at 2.37 Å, 4 Cu at 2.68 Å and 4 U at 3.36 Å [CuP₄ tetrahedron]", "P": "4 Cu at 2.37 Å and 4 U at 3.00 Å", "O": "4 U at 2.33 Å"}, "shortest_distances_of_other_pairs_Å": {"U–U": 3.79}, "lowest_mixture_of_other_formulas": [{"formula": "UCu2P2", "space_group": "P-3m1", "share_of_atoms": 0.625, "formation_energy_eV_per_atom": -0.731, "structure_is_from": "the Materials Project"}, {"formula": "UO2", "space_group": "Cmce", "share_of_atoms": 0.375, "formation_energy_eV_per_atom": -3.691, "structure_is_from": "our own calculations"}], "energy_above_that_mixture_meV_per_atom": -23}, "measured": ["Measured at 153 K: a = 3.782 Å and c = 8.225 Å (Wells et al., Inorganic Chemistry, 2010; COD 4324225). The relaxed volume is 1.0% larger. In the measured cell, the relaxed fractional coordinates put every atom within 0.06 Å of its measured place.", "The measured magnetic order of its U atoms is antiferromagnetic (quoted by Wikipedia).", "A real order can be non-collinear, or repeat over a longer distance than any of the few arrangements that are calculated.", "Measured: volume 14.70 Å³/atom (153 K, diffraction)."], "notes_on_the_results": {"notes": ["A learned potential took the relaxation's first steps, and DFT finished it. Its relaxation looked for no distortion of lower symmetry, except any that an order of spins or orbitals brings. A separate calculation of its harmonic phonons, in the same method, gave an imaginary mode. That may mean that the crystal would distort at 0 K, but in a metal or a magnet it can also be only an error of that calculation. These values are for the structure as given.", "Through its 4 P and 4 O, U shares faces with 4 U, edges with 4 U and 4 Cu, and corners with 4 U and 8 Cu. Through its 4 P, Cu shares edges with 4 U and 4 Cu, and corners with 8 U and 4 Cu (Cu–P–Cu 106°).", "The formation energy is relative to α-U, fcc Cu, black P (measured enthalpies usually start from red P or else from white P, which lies higher) and O₂ molecules.", "The relaxed crystal is itself among the listed phases, one from the Materials Project, and the Materials Project or the COD lists a sample in its space group.", "The band gap is direct, at Γ. r²SCAN puts the filled 5f levels of uranium too high and the empty ones too low, so the real gap may be much wider than r²SCAN's.", "With spin–orbit coupling any gap is at most 0.05 eV."]}, "run_times": {"relaxation_and_ground_state": ["r²SCAN single point, 7 runs (8 atoms): from 14 s (384 k-points, light settings) to 92 s (726 k-points, spin-polarised) on 4 vCPUs (AMD EPYC), summing to 5.4 min.", "r²SCAN single point, 5 runs (16 atoms, spin-polarised): from 19 s (256 k-points, light settings) to 76 s (192 k-points, light settings) on 16 vCPUs (AMD EPYC), summing to 3.5 min.", "r²SCAN relaxation, 4 runs (spin-polarised): from 71 s (8 atoms, 294 k-points, 6 steps) to 3.0 min (16 atoms, 196 k-points, 8 steps) on 16 vCPUs (AMD EPYC), summing to 6.8 min.", "r²SCAN single point with band energies (8 atoms, 294 k-points, bands at 121 k-points, spin-polarised): 31 s on 16 vCPUs (AMD EPYC).", "r²SCAN single point with band energies, 2 runs (8 atoms, spin-polarised): 40 s (100 k-points, bands at 11 k-points) and 66 s (294 k-points, bands at 6 k-points) on 4 vCPUs (AMD EPYC).", "r²SCAN+SOC single point with band energies (8 atoms, 100 k-points, bands at 11 k-points): 1.7 min on 4 vCPUs (AMD EPYC).", "Together these used 3.5 vCPU-hours."]}}